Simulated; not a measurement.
{"fragment": "HCN", "formula": "CHN", "face": "β-Mo₂N(001)", "about": "Part of a network of reactions for the thermal atomic layer deposition of Mo2N on itself. The slab was cut from the crystal at rev-vdW-DF2's lattice (a = 4.244, c = 7.987 Å), and is 10.3 Å thick, with its lowest 67% of atoms held and Mo and N outermost. In rev-vdW-DF2 it had the lowest surface energy of 12 endings with the film's own formula, of 8 low-index faces that aren't polar, each in its smallest cell. In rev-vdW-DF2's tests of this slab with Cl, CO and an adatom, a finer k-mesh than the energies' moved an energy of adsorption by up to 0.03 eV (1.3%), a wider cell (where the site was the same) by 0.01 eV (0.4%), and more held layers by 0.01 eV (0.6%), where the percentages are of those energies' mean size. In rev-vdW-DF2 3.5% of the bulk crystal's phonon modes are imaginary, down to 125i cm⁻¹, so it may distort, though this slab didn't. By that functional's static energies this ending would take up more N wherever the film is stable, so a lone fragment here binds to a face that would probably be partly covered. Vibrations are taken on a rigid slab, so by the reduced mass the stretch of a bond to one of its N, other than H's, can be a quarter or more too low. The film is taken to be this form of the crystal, though it may grow in another, or be amorphous.", "method": "Plane-wave PAW DFT. rev-vdW-DF2 made the structures and vibrations, from starts that learned potentials proposed, and r²SCAN+rVV10, optB88-vdW and RPBE are single points on those structures. optB88-vdW is close kin to rev-vdW-DF2, so their agreement shows little, and RPBE has no dispersion, so it binds large fragments too weakly. A star marks what is adsorbed. Each fragment is alone in its cell on a clean face, where a film that grows is crowded and rough. Energies are electronic, with no zero-point energy unless they say so. The slab is Mo72N36, with its lowest 72 atoms held, in a cell of 1.08 nm² by 25 Å, with a dipole correction. Its k-mesh is 2×2 shifted for structures and 3×3 shifted for energies, which are extrapolated from a Gaussian smearing of 0.2 eV. Each energy had a search for lower electronic states. rev-vdW-DF2's also tested for a magnet, and the other methods have spin only where it found one. Free molecules and solids were relaxed in rev-vdW-DF2 too, in cells and meshes of their own, and each method has one cutoff for them and the slab. Atoms count as bonded within 1.22 times the sum of their covalent radii plus 0.1 Å, and hollows of different stacking aren't told apart. Wavenumbers are with the slab held still, so by the reduced mass the stretch of a bond to one of its atoms is too low, by up to about half where that atom is much the lighter.", "search": "The learned potential PET-MAD relaxed 40 starts, which were made by docking it at random sites. It then tried 16 changes to the lowest. Another learned potential relaxed 96 more starts. DFT relaxed 4 of the proposed structures.", "known_errors": ["Against 9 binding energies of H, O and small molecules on Ru, Rh and Ir, derived from measurements, the mean absolute error was 0.33 eV (29% of the mean size) in rev-vdW-DF2, 0.49 (43%) in r²SCAN+rVV10, 0.33 (29%) in optB88-vdW and 0.29 (25%) in RPBE. In rev-vdW-DF2, all of them were too strong. RPBE's error is mostly that of NH₃ and two alkanes, which it binds too weakly or not at all. In rev-vdW-DF2, 7 differences between them of over 0.2 eV (0.61 on average) were 25% off, and 100% had the right sign. So rev-vdW-DF2 missed our pass mark (0.2 eV and 25%, with differences under 50% off and 85% right in sign). Trends between faces are barely tested. No measured case had a halogen, a precursor or a large ligand, or was on Mo or a compound.", "A random 75 early fragments were searched again, about three times as hard and from another seed. In rev-vdW-DF2 that found a state over 0.1 eV lower (3% of a mean formation energy) in 6 of them, by at most 0.8 eV. The larger ones among them had had about 50 to 65 starts on PET-MAD, where later ones have 112."], "adsorption_energy_eV": {"reaction": "HCN(g) → HCN*", "rev-vdW-DF2": -2.39, "r²SCAN+rVV10": -2.56, "optB88-vdW": -2.3, "RPBE": -1.51, "range": "1.05 eV, 48% of their mean size (0.26 eV without RPBE)", "signs": "agree"}, "formation_energy_eV": {"reaction": "CH4(g) + NH3(g) → HCN* + 3 H2(g)", "rev-vdW-DF2": 0.82, "r²SCAN+rVV10": 1.03, "optB88-vdW": 0.8, "RPBE": 1.69, "range": "0.89 eV, 82% of their mean size (0.23 eV without RPBE)", "signs": "agree"}, "desorption": {"about": "Whole, by detailed balance with an ideal gas, assuming that every collision sticks with no barrier, on 15 sites a nm². It may react sooner. The adsorbate's atoms vibrate harmonically on a rigid slab, with imaginary modes and those under 50 cm⁻¹ raised to that, which understates the entropy of what is loosely bound.", "°C": [200, 300, 400], "rev-vdW-DF2_zero_point_change_on_adsorbing_eV": 0.02, "free_energy_of_adsorption_at_10_Pa_eV": {"rev-vdW-DF2": [-1.19, -0.93, -0.68], "r²SCAN+rVV10": [-1.35, -1.1, -0.84], "optB88-vdW": [-1.09, -0.84, -0.59], "RPBE": [-0.3, -0.05, 0.2]}, "log10_rate_constant_per_s": {"rev-vdW-DF2": [-8.5, -4.1, -1.0], "r²SCAN+rVV10": [-10.2, -5.5, -2.2], "optB88-vdW": [-7.4, -3.2, -0.3], "RPBE": [1.0, 3.7, 5.6], "range": [11.2, 9.2, 7.8], "range_without_RPBE": [2.8, 2.3, 1.9]}}, "in_rev-vdW-DF2": {"bonded": "C to 2 Mo; N to 2 Mo", "bonds_to_the_slab_Å": {"C1–Mo(s)": [2.11, 2.3], "N3–Mo(s)": [2.05, 2.08]}, "own_bonds_Å": {"C1–H2": 1.13, "C1–N3": 1.36}, "bader_charge_e": -1.18, "bader_charges_e": {"C1": -0.06, "H2": 0.02, "N3": -1.14}, "work_function_eV": {"clean": 4.15, "with_it": 4.32}, "d_band_centre_of_the_bonded_atoms_when_clean_eV": -0.3, "largest_move_of_a_slab_atom_Å": 0.15, "wavenumbers_cm-1": "234 300 316 441 504 540 1065 1144 2687", "poses_and_their_eV_above_it_on_the_structures_mesh": [["C to 2 Mo; N to 2 Mo", 0.0], ["C to 2 Mo; N to 2 Mo", 0.43], ["C to 2 Mo; N to 2 Mo", 0.47]], "structure_Å": "C1 0.00 0.00 1.14; H2 0.54 0.61 1.91; N3 -1.36 0.02 1.14; Mo(s) 0.93 1.53 -0.30; Mo(s) 0.90 -1.36 -0.21; Mo(s) -2.03 -1.33 -0.26; Mo(s) -1.96 1.49 -0.20"}, "run_times": ["a search for a fragment's poses with the learned potential PET-MAD (111 atoms): 220 s on 16 vCPUs (AMD EPYC).", "relaxations with a learned potential, and not DFT (111 atoms): 8 s on one shared H100.", "rev-vdW-DF2 relaxation of a slab, 5 runs (108 to 111 atoms): 56 to 490 s each on 16 vCPUs (AMD EPYC, Intel Xeon).", "rev-vdW-DF2 single point on a slab, with a search for lower electronic states, 3 runs (108 to 111 atoms): 35 to 473 s each on 16 vCPUs (AMD EPYC, Intel Xeon).", "r²SCAN+rVV10 single point on a slab, with a search for lower electronic states, 2 runs (108 to 111 atoms): 224 to 332 s each on 16 vCPUs (AMD EPYC, Intel Xeon).", "optB88-vdW single point on a slab, with a search for lower electronic states, 2 runs (108 to 111 atoms): 67 to 247 s each on 16 vCPUs (AMD EPYC, Intel Xeon).", "RPBE single point on a slab, with a search for lower electronic states, 2 runs (108 to 111 atoms): 53 to 180 s each on 16 vCPUs (AMD EPYC, Intel Xeon).", "rev-vdW-DF2 force constants of an adsorbate by finite differences in the DFT code (111 atoms): 396 s on 16 vCPUs (AMD EPYC)."]}